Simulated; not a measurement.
{"formula": "Al2SiTe", "space_group": "I-42d", "property": "point defect", "of": {"defect": "Si on Te's site"}, "method": {"name": "HSE06 supercell at one k-point, with the atoms held where r²SCAN+rVV10 left them after a search in PBEsol, and corrected for its size", "program": "VASP 6.6.1, with our DFT code for the band gap and the permittivities, and pydefect 0.10.1 for the correction"}, "notes": ["Charges from +2 to −2 were calculated, in a supercell of 48 atoms whose images lie 11.1 Å apart. There, at one mean-value k-point, away from Γ, VASP relaxed 14 defect structures with PBEsol, and then, with r²SCAN+rVV10, the best at each charge that the defect held. A relaxation stops, often at its first step in the second functional, once it is predicted to gain under 4 meV more in the first or 8 meV in the second, and that gain is counted. One that runs out of steps may have up to 50 meV left. The size correction (after Kumagai and Oba) uses a static permittivity of 11.5 to 12.1 by axis.", "Only the nearest neighbours are listed, so longer bonds may be left out.", "The remaining notes are on the crystal's structure and ground state.", "The gap in r²SCAN+rVV10 is typically 20 to 30% too narrow, by our tests.", "With spin–orbit coupling a gap in r²SCAN+rVV10 is usually too narrow, so it needn't be nearer the real one than the gap without."], "caution": "Some of these results are doubtful; see the notes after them.", "values": {"host_band_gap_eV": 1.58, "stable_charges": [0, -1, -2], "transition_levels": [{"charges": "0/-1", "above_valence_band_eV": null, "below_conduction_band_eV": null}, {"charges": "-1/-2", "above_valence_band_eV": null, "below_conduction_band_eV": null}]}, "structure": {"cell": {"a": 5.941, "c": 11.883}, "sites": [["Al", "8d", 0.2047, 0.25, 0.125], ["Si", "4a", 0, 0, 0], ["Te", "4b", 0, 0, 0.5]], "relaxed_in": "r²SCAN+rVV10", "starting_structure": "a calculated one from the Alexandria database"}, "ground_state": {"method": "r²SCAN+rVV10", "program": "our DFT code", "energy_above_hull_meV_per_atom": 41, "magnetic_order": "none"}, "notes_on_the_results": {"notes": ["VASP then ran HSE06 on four of the defect's structures and on the perfect cell, with the atoms held. Those are the states that were stable in r²SCAN or might become so, and the hybrid hasn't tested any other charge. The valence-band top is the perfect cell's highest level, moved by r²SCAN's step from its k-point to the true top, and the gap of 1.6 eV is HSE06's by our DFT code. These values leave out spin–orbit coupling, which narrows the ground state's gap by 0.12 eV.", "A carrier is widely spread in the hybrid. In so small a cell its exchange with itself and the size correction then make its level too deep, so that isn't settled. In our tests such acceptors came out 0.15 to 0.35 eV deeper than measured.", "As the Fermi level rises through the gap, the defect's charge goes from 0 to −1, then −2. (0/−1) isn't settled, and came out 0.23 eV above the valence-band top and 1.35 eV below the conduction-band bottom. (−1/−2) isn't settled, and came out 0.62 eV above the valence-band top and 0.97 eV below the conduction-band bottom. No positive state was found to be stable in the gap (though the crossing (+1/0) lies only 0.11 eV inside the valence band).", "Counting from the valence-band top, the study from r²SCAN+rVV10's energies, in the same gap, has (0/−1) at 0.10 eV; (−1/−2) at 0.45 eV.", "At a charge of −2, it has 4 Al at 2.44 Å, where Te had 4 Al at 2.74 Å. At a charge of −1, with one unpaired electron and 44% of the atoms' spin on three Si, it has 4 Al at 2.45 to 2.49 Å, where Te had 4 Al at 2.74 Å. At a charge of 0, it has 4 Al at 2.44 to 2.53 Å, where Te had 4 Al at 2.74 Å.", "At a charge of 0 and −1 a carrier has a wide orbital, which in so small a cell gains up to 0.10 eV too much by exchange with itself, so it may be bound that much less.", "In r²SCAN another spin lay about as low at a charge of 0. The hybrid wasn't run with that spin, so such a charge may be more stable than it seems here."], "on_the_method": {"known_error": "This sort of defect wasn't checked systematically, but donors' levels deeper than 0.1 eV were 0.3 eV from measured ones on average, and anion vacancies' 0.5 eV."}}, "run_times": {"this_property": ["Our DFT code, r²SCAN single point, 2 runs (8 atoms): 4 s (75 k-points) and 9 s (200 k-points) on 4 vCPUs.", "Our DFT code, r²SCAN single point with band energies, 3 runs (8 atoms, 75 k-points): from 5 s (bands at 6 k-points) to 8 s (bands at 22 k-points) on 4 vCPUs, summing to 20 s.", "Our DFT code, HSE06 single point with band energies (8 atoms, 75 k-points, bands at 3 k-points): 58 s on 16 vCPUs (AMD EPYC).", "Our DFT code, r²SCAN single point with band energies (8 atoms, 5×5×5 k-mesh, bands at 4 k-points): 7 s on 4 vCPUs (AMD EPYC).", "Our DFT code, r²SCAN DFPT Γ-point phonons, permittivity and Born charges with their ground state (8 atoms, 147 k-points, 8×8×8 k-mesh for the density and further k-points of its own for the field's response): 28 s on 16 vCPUs (AMD EPYC).", "pydefect, finite-size charge corrections, 17 runs: 2 to 3 s each on 4 vCPUs, summing to 40 s.", "Its runs, timed or not, include those on the perfect crystal, and the semilocal search for the defect's structures."]}}